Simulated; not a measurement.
{"formula": "C16H14N4NiO6S4", "space_group": "P-1", "property": "relaxed structure and formation energy", "method": {"name": "r²SCAN+rVV10", "program": "dft", "known_error": "On molecular and organic crystals with hydrogen in our tests, none with a Hubbard U, it put 14 formation energies 0.1 eV per atom below their measured enthalpies, and made volumes 5% too small, on average. Its competing phases and elements may have used any of our builds. Put on one zero, their energies agreed within 0.13 meV per atom in nine of ten, but about one magnetic run in fifty ended in another state."}, "notes": ["The hull is built from a list of measured and predicted phases of these elements, in the same method. Most of those were relaxed by a learned potential and then loosely by DFT, which in a few left the potential's cell as it was.", "In our tests the cohesive energies of 22 transition metals missed by 0.4 eV per atom on average, and a compound carries its elements' errors in proportion.", "The formation energy leaves out zero-point energy, which matters with so much hydrogen, and in our tests those of compounds rich in N–H bonds lay 0.06 to 0.19 eV per atom below their measured enthalpies.", "The cohesive energy is relative to free atoms, and not to free molecules.", "An organic compound can lie far above the hull and still keep, since its bonds change only over high barriers.", "The groups are judged by their atoms' distances, and leave out bonds to metals.", "A label such as C1 counts that element's sites, in the structure's order.", "Our list of phases has no other structure of this formula, so none was compared."], "caution": "Some of these results are doubtful; see the notes after them.", "values": {"formation_energy_eV_per_atom": -0.315, "energy_above_hull_meV_per_atom": 201, "cohesive_energy_eV_per_atom": 4.97, "band_gap_eV": 1.09, "gap_is_direct": false, "least_direct_gap_eV": 1.18, "density_g_per_cm3": 1.9, "volume_Å3_per_atom": 10.59, "magnetic_order": "none", "covalent_groups_of_non_metals_per_formula_unit": {"C6H7N2O": 2, "C2O2S2": 2}, "dimensions_of_bonding": 0, "is_polar": false, "nearest_neighbours_Å": {"N–H": 1.01, "C–H": 1.08, "C–O": 1.23, "C–C": 1.38, "C–S": 1.72, "Ni–S": 2.15}, "neighbours": {"Ni": "4 S (2 at 2.15 and 2 at 2.17 Å) [NiS₄ square]", "C1 and C2": "1 H at 1.08 Å, 1 N at 1.34 Å and 1 C at 1.38 Å (N–C–C 120°)", "C3": "1 O at 1.24 Å, 1 N at 1.33 Å (O–C–N 124°) and 1 C at 1.50 Å", "C4 and C5": "1 H at 1.08 Å and 2 C at 1.38 to 1.39 Å (C–C–C 119°)", "C6": "3 C (2 at 1.39 and 1 at 1.50 Å)", "C7 and C8": "1 O at 1.23 Å, 1 C at 1.53 Å (O–C–C 118 to 119°) and 1 S at 1.72 Å", "O1, O2 and O3": "1 C at 1.23 to 1.24 Å", "N1": "1 H at 1.04 Å and 2 C at 1.34 Å (C–N–C 123°)", "N2": "2 H at 1.01 and 1.03 Å (118° apart) and 1 C at 1.33 Å", "H1, H2, H6 and H7": "1 C at 1.08 Å", "H3 and H4": "1 N at 1.03 to 1.04 Å, facing 1 O at 1.85 to 1.88 Å (N–H···O 139 to 175°)", "H5": "1 N at 1.01 Å, facing 1 O at 2.45 Å (N–H···O 125°)", "S1 and S2": "1 C at 1.72 Å and 1 Ni at 2.15 to 2.17 Å (C–S–Ni 106 to 107°)"}, "lowest_mixture_of_other_formulas": [{"formula": "(NH4)2SO4", "space_group": "Pna2_1", "share_of_atoms": 0.429, "formation_energy_eV_per_atom": -0.92, "structure_is_from": "the Materials Project"}, {"formula": "C", "share_of_atoms": 0.346}, {"formula": "NH4CH2O2N", "space_group": "Ibam", "share_of_atoms": 0.105, "formation_energy_eV_per_atom": -0.731, "structure_is_from": "the Materials Project"}, {"formula": "NiS2", "space_group": "Pa-3", "share_of_atoms": 0.067, "formation_energy_eV_per_atom": -0.46, "structure_is_from": "the Materials Project"}, {"formula": "(NH4)2S5", "space_group": "P2_1/c", "share_of_atoms": 0.048, "formation_energy_eV_per_atom": -0.3, "structure_is_from": "the Materials Project"}, {"formula": "N2", "space_group": "P4_2/mnm", "share_of_atoms": 0.006, "formation_energy_eV_per_atom": -0.047, "structure_is_from": "the Materials Project"}], "energy_above_that_mixture_meV_per_atom": 201}, "measured": ["Measured at 100 K: a = 5.490 Å, b = 8.090 Å, c = 11.822 Å, α = 106.80°, β = 99.07° and γ = 92.32° (Adams et al., Dalton transactions, 2006; COD 7007376). The relaxed volume is 3.6% smaller. In the measured cell, the relaxed fractional coordinates put every atom but H within 0.11 Å of its measured place, and every H within 0.21 Å. A measured place of H is often rough, above all where it was found with X-rays, which hardly see H and put it too near the atom that it is bonded to.", "Measured: volume 11.37 Å³/atom (173 K, diffraction).", "Measured: volume 10.98 Å³/atom (100 K, diffraction)."], "structure": {"cell": {"a": 5.427, "b": 7.885, "c": 11.814, "alpha": 107.16, "beta": 98.56, "gamma": 91.28}, "sites": [["Ni", "1a", 0, 0, 0], ["C", "2i", 0.127, 0.5166, 0.366], ["C", "2i", 0.1494, 0.5815, 0.1857], ["C", "2i", 0.3145, 0.1632, 0.5794], ["C", "2i", 0.3361, 0.6286, 0.4234], ["C", "2i", 0.361, 0.6931, 0.2381], ["C", "2i", 0.4536, 0.7194, 0.3589], ["C", "2i", 0.46, 0.2158, 0.1808], ["C", "2i", 0.4836, 0.254, 0.0627], ["O", "2i", 0.179, 0.1981, 0.4963], ["O", "2i", 0.3345, 0.6529, 0.9406], ["O", "2i", 0.379, 0.7156, 0.7311], ["N", "2i", 0.0387, 0.4991, 0.2508], ["N", "2i", 0.2663, 0.0271, 0.62], ["H", "2i", 0.0279, 0.4363, 0.4068], ["H", "2i", 0.0646, 0.5557, 0.0933], ["H", "2i", 0.12, 0.5843, 0.7918], ["H", "2i", 0.107, 0.9451, 0.5825], ["H", "2i", 0.3876, -0.0026, 0.6839], ["H", "2i", 0.4066, 0.6471, 0.5173], ["H", "2i", 0.4517, 0.7548, 0.1832], ["S", "2i", 0.2049, 0.0825, 0.1815], ["S", "2i", 0.2477, 0.1642, 0.9435]], "relaxed_in": "r²SCAN+rVV10", "before_relaxation": {"source": "a measured one from the Crystallography Open Database", "space_group": "P-1", "cell": {"a": 5.49, "b": 8.09, "c": 11.822, "alpha": 106.8, "beta": 99.07, "gamma": 92.32}, "sites": [["Ni", "1a", 0, 0, 0], ["C", "2i", 0.1374, 0.5131, 0.3667], ["C", "2i", 0.1415, 0.5799, 0.1869], ["C", "2i", 0.3141, 0.1635, 0.5822], ["C", "2i", 0.3445, 0.6263, 0.422], ["C", "2i", 0.3518, 0.6923, 0.2376], ["C", "2i", 0.4528, 0.7177, 0.357], ["C", "2i", 0.4622, 0.2151, 0.1807], ["C", "2i", 0.4838, 0.2511, 0.0611], ["O", "2i", 0.1709, 0.2008, 0.5038], ["O", "2i", 0.3348, 0.6576, 0.9414], ["O", "2i", 0.3745, 0.7158, 0.732], ["N", "2i", 0.041, 0.495, 0.2521], ["N", "2i", 0.2771, 0.0259, 0.6186], ["H", "2i", 0.0632, 0.4482, 0.4097], ["H", "2i", 0.0681, 0.5629, 0.1056], ["H", "2i", 0.0938, 0.5757, 0.7816], ["H", "2i", 0.143, 0.954, 0.5863], ["H", "2i", 0.3866, 0.0063, 0.6751], ["H", "2i", 0.4127, 0.6418, 0.5038], ["H", "2i", 0.4264, 0.7514, 0.1913], ["S", "2i", 0.2088, 0.0846, 0.1834], ["S", "2i", 0.2475, 0.1615, 0.9412]]}}, "notes_on_the_results": {"notes": ["DFT reaches this structure both by itself and after a learned potential has taken the relaxation's first steps. No distortion of lower symmetry was looked for, except any that an order of spins or orbitals brings, so the crystal may be unstable against one.", "The strongest bonds, judged by their lengths, form separate C₆H₇ON₂ and NiC₄O₄S₄ groups, and the shortest contact between those is O–H at 1.85 Å. That joins two of one kind of part, and not parts of different kinds. Between atoms other than H it is O–N at 2.75 Å.", "The formation energy is relative to ferromagnetic fcc Ni, graphite, O₂ molecules, N₂ molecules, H₂ molecules and orthorhombic S₈.", "No moments survive from a start with parallel spins.", "Other spin states of Ni were relaxed from the one that is given, of a net 0 μB per Ni, with any net moment held. They kept its symmetry, so another distortion could lower them. The state of 2 μB lies 838 meV per Ni higher.", "The band gap is indirect, from the zone-boundary point k = (0, 0, 0.5) to the zone-boundary point k = (0.5, −0.5, 0). The least direct gap lies at the zone-boundary point k = (0.5, −0.5, 0). Here k is in the reciprocal axes of the conventional cell.", "In our tests on crystals of molecules, so narrow a gap in r²SCAN+rVV10 was typically 40 to 50% narrower than HSE06's."]}, "run_times": {"relaxation_and_ground_state": ["The learned potential PET-OMat, first guess at the structure, which DFT may not use (45 atoms): 18 s on 4 vCPUs (Intel Xeon).", "r²SCAN+rVV10 single point, 3 runs (45 atoms, spin-polarised): from 17 s (24 k-points) to 88 s (96 k-points) on 16 vCPUs (Intel Xeon), summing to 2.3 min.", "r²SCAN+rVV10 relaxation, 8 runs (45 atoms): from 22 s (48 k-points, 2 steps) to 2.3 min (24 k-points, spin-polarised, 17 steps) on 16 vCPUs (Intel Xeon), summing to 8.2 min.", "r²SCAN+rVV10 single point with band energies, 2 runs (45 atoms, 24 k-points): 22 s (bands at 45 k-points) and 35 s (bands at 111 k-points) on 16 vCPUs (Intel Xeon).", "Together these used 3.1 vCPU-hours."]}}